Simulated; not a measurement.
{"formula": "SnS", "space_group": "Cmcm", "property": "point defect", "of": {"defect": "S on Sn's site"}, "method": {"name": "DD-RSH-CAM supercell at one k-point, with the atoms held where r²SCAN+rVV10 left them after a search in PBEsol, and corrected for its size", "program": "VASP 6.6.1, with our DFT code for the band gap and the permittivities, and pydefect 0.10.1 for the correction", "known_error": "This sort of defect wasn't checked systematically, but donors' levels deeper than 0.1 eV were 0.4 eV from measured ones on average, and anion vacancies' 0.2 eV."}, "notes": ["The remaining notes are on the crystal's structure and ground state.", "A real form can lie above another if it is made at high pressure or temperature. DFT can also misrank two forms, as r²SCAN puts rutile above anatase, and hcp Co above bcc."], "caution": "Some of these results are doubtful; see the notes after them.", "structure": {"cell": {"a": 4.062, "b": 11.565, "c": 4.063}, "sites": [["Sn", "4c", 0, 0.1251, 0.25], ["S", "4c", 0, 0.3476, 0.25]], "relaxed_in": "r²SCAN+rVV10", "starting_structure": "a calculated one from the Materials Project"}, "values": {"host_band_gap_eV": 0.42, "stable_charges": [0], "further_charges_may_be_stable": true, "transition_levels": []}, "ground_state": {"method": "r²SCAN+rVV10", "program": "our DFT code", "energy_above_hull_meV_per_atom": 23, "magnetic_order": "none"}, "notes_on_the_results": {"notes": ["By its imaginary polar vibration the perfect crystal would distort at 0 K, and these numbers are for the undistorted form.", "Charges from +2 to 0 were calculated, in a supercell of 48 atoms whose images lie 11.6 Å apart. There, at one mean-value k-point, away from Γ, VASP relaxed ten defect structures with PBEsol, and then, with r²SCAN+rVV10, the best at each charge that the defect held. A relaxation stops, often at its first step in the second functional, once it is predicted to gain under 4 meV more in the first or 8 meV in the second, and that gain is counted. One that runs out of steps may have up to 50 meV left. The size correction (after Kumagai and Oba) uses a static permittivity taken as 20 to over 200 by axis. In our DFT code's perturbation theory with r²SCAN a polar vibration is imaginary, at 97i cm⁻¹, so the crystal has no static permittivity of its own, and that vibration is taken as real and very soft.", "VASP then ran DD-RSH-CAM on two of the defect's structures and on the perfect cell, with the atoms held. Those are the states that were stable in r²SCAN or might become so, and the hybrid hasn't tested any other charge. The valence-band top is the perfect cell's highest level, moved by r²SCAN's step from its k-point to the true top, and the gap of 0.4 eV is DD-RSH-CAM's by our DFT code. These values leave out spin–orbit coupling, which narrows the ground state's gap by 0.02 eV. DD-RSH-CAM's share of exact exchange falls from 100% at short range to 6% at long range, which is the inverse of the crystal's electronic permittivity, and is half way between at 0.4 Å.", "The defect is neutral at every Fermi level, with no level found in the gap. No positive state was found to be stable in the gap (though the crossing (+1/0) lies only 0.22 eV inside the valence band). No negative state was found to be stable in the gap.", "Counting from the valence-band top, the study from r²SCAN+rVV10's energies, in HSE06's gap of 0.6 eV, has no level in the gap.", "At a charge of 0, it has 2 S at 2.08 Å, where Sn had 5 S at 2.57 to 2.89 Å (of which 3 S are now 3.25 to 3.48 Å away), and lies 0.5 Å off the site.", "No run was made at a negative charge, since the search stops where PBEsol shows no level of the defect's own for more electrons, so such a state isn't ruled out.", "Places off the site weren't searched at a charge of +2, and so small an ion may lie lower at one. Only the nearest neighbours are listed, so longer bonds may be left out.", "The remaining notes are on the crystal's structure and ground state.", "The crystal lies 23 meV per atom above another structure of this formula, a measured one (COD 8104281) in space group Pnma.", "In r²SCAN+rVV10, a gap as narrow as this crystal's is often half the real one, or less."]}, "run_times": {"this_property": ["Our DFT code, r²SCAN DFPT permittivity and Born charges with their ground state (4 atoms, 240 k-points, 750-point k-mesh for the density and further k-points of its own for the field's response): 65 s on 4 vCPUs (AMD EPYC).", "Our DFT code, RPA@r²SCAN dielectric matrix at one q-point with its ground state (4 atoms, 6 k-points, 857 empty bands, 150 eV screening cutoff): 9 s on 4 vCPUs (AMD EPYC).", "Our DFT code, DD-RSH-CAM single point (4 atoms, 300 k-points): 44 s on 16 vCPUs (AMD EPYC).", "Our DFT code, DD-RSH-CAM's screened stand-in single point with band energies, 3 runs (4 atoms, 300 k-points): from 86 s (bands at 6 k-points) to 90 s (bands at 7 k-points) on 16 vCPUs (AMD EPYC), summing to 4.4 min.", "Our DFT code, r²SCAN single point, 2 runs (4 atoms): 3 s (120 k-points) and 7 s (400 k-points) on 4 vCPUs (AMD EPYC).", "Our DFT code, r²SCAN single point with band energies, 5 runs (4 atoms): from 5 s (240 k-points, bands at 10 k-points) to 8 s (240 k-points, bands at 239 k-points) on 4 vCPUs (AMD EPYC), summing to 30 s.", "Our DFT code, HSE06 single point with band energies (4 atoms, 300 k-points, bands at 5 k-points): 54 s on 16 vCPUs (Intel Xeon).", "Our DFT code, r²SCAN DFPT Γ-point phonons, permittivity and Born charges with their ground state (4 atoms, 240 k-points, 750-point k-mesh for the density and further k-points of its own for the field's response): 36 s on 16 vCPUs (AMD EPYC).", "pydefect, finite-size charge corrections, 7 runs: 2 to 3 s each on 4 vCPUs (AMD EPYC), summing to 18 s.", "Its runs, timed or not, include those on the perfect crystal, and the semilocal search for the defect's structures."]}}